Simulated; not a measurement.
{"material": "ScNiGa₂ on diamond(110)", "family": "contacts to diamond", "design": {"semiconductor": "diamond", "face": "(110)", "contact": "ScNiGa2", "termination": null}, "name": "ScNiGa₂ on diamond(110)", "semiconductor": "diamond", "semiconductor_face": "(110)", "contact": "ScNiGa2", "contact_structure": "relaxed from COD 1522446", "contact_space_group": "Cmcm", "spin": "none, so any magnetic order is left out", "terminating_element": null, "segregated_element": null, "method": "Periodic cells of alternating semiconductor and contact, each with two interfaces and its own orientation of the contact, which takes the strain. The learned potential PET-MAD chose each cell's endings and arrangement. Our DFT code then relaxed all but the semiconductor's middle in r²SCAN (PAW, 480 eV). A barrier joins r²SCAN's Fermi level to the bulk's HSE06 band edges through the electrostatic potential in that middle, with spin–orbit coupling in the valence edge. It and the interface energy are means of the cell's two interfaces. The interface energy is against the bulk semiconductor and the strained contact, whose strain energy is the learned potential's, at the chemical potentials given, which are in the middle of any range that is left free, and against the pure element for any added atoms. That with no reservoir has each cell at the potentials that favour it least, of those that the two crystals allow. A relaxation has settled once its forces are under 0.12 eV/Å and the next step promises under 0.03 eV, or once they are under 0.35 eV/Å and two steps have gained under 0.03 eV.", "check_against_measurements": {"summary": "This method failed its comparison with measurements on such contacts. Against published hole barriers of 38 contacts on bare or terminated diamond, it was 0.62 eV off (root mean square), and 0.31 eV too high on average. The difference between two contacts or terminations was 0.66 eV off, which ties with the 0.67 eV of predicting none. Compounds and interface energies are unchecked. That comparison came before terminated faces were made to keep their order, and a rerun of most of those cases was no better. The calculated gap is 5.30 eV, against a measured 5.47 (as quoted by Baumann and Nemanich, Journal of Applied Physics 83, 2072, 1998). So these values are this method's, and aren't known to be a real contact's.", "properties": {}}, "notes": ["every interface is clean and at 0 K; the search lets the outer 3 to 4 Å of each crystal mix, which for a reactive metal can take up most or all of the contact, as that may be only 11 Å thick", "the search is short and can miss the lowest arrangement, and the barriers have no image lowering or band bending", "the k-mesh is shifted to leave out the zone's centre, so states at a band's very edge aren't sampled; a negative barrier means that the Fermi level lies in the band, and its size is rough", "VASP supplied the band edges' small steps from the k-mesh to the true extrema, and the spin–orbit shift"], "electron_barrier_eV": 4.09, "hole_barrier_eV": 1.2, "hse06_band_gap_eV": 5.3, "interface_energy_J_per_m2": 3.91, "interface_energy_with_no_reservoir_J_per_m2": 4.33, "values_are": "means over the cells", "cells_without_a_result": 0, "barrier_standard_error_eV": 0.1, "barrier_standard_error_is": "from the 0.14 eV by which such a contact's cells usually scatter", "chemical_potentials_against_the_elements_eV": {"C": 0.0, "Sc": -0.93, "Ni": -0.93, "Ga": -0.46}, "cells": [{"contact_face": "(001)", "contact_strains_percent": [0.6, -6.6], "area_angstrom2": 35.9, "formula": "C96Ga20Ni12Sc12", "electron_barrier_eV": 4.15, "hole_barrier_eV": 1.15, "interface_energy_J_per_m2": 3.83, "k_mesh": [6, 4, 1], "largest_force_eV_per_angstrom": 0.239, "relaxation_settled": true, "thickest_mixed_layer_angstrom": 0.0, "contact_atoms": 44, "contact_atoms_over_3.6_angstrom_from_the_semiconductors": 32, "structure_from_the_learned_potential": {"lattice_angstrom": [[-5.035, 0.0, 0.0], [-2.518, -7.121, 0.0], [-1.053, -0.172, 34.035]], "species": ["Ga", "Ga", "Ga", "Ga", "Sc", "Sc", "Ni", "Ni", "C", "C", "C", "C", "C", "C", "C", "C", "C", "C", "C", "C", "C", "C", "C", "C", "C", "C", "C", "C", "C", "C", "C", "C", "C", "C", "C", "C", "C", "C", "C", "C", "C", "C", "C", "C", "C", "C", "C", "C", "C", "C", "C", "C", "C", "C", "C", "C", "C", "C", "C", "C", "C", "C", "C", "C", "C", "C", "C", "C", "C", "C", "C", "C", "C", "C", "C", "C", "C", "C", "C", "C", "C", "C", "C", "C", "C", "C", "C", "C", "C", "C", "C", "C", "C", "C", "C", "C", "C", "C", "C", "C", "C", "C", "C", "C", "Ni", "Ni", "Sc", "Sc", "Ga", "Ga", "Ga", "Ga", "Ni", "Ni", "Sc", "Sc", "Ga", "Ga", "Ga", "Ga", "Sc", "Sc", "Ni", "Ni", "Ga", "Ga", "Ga", "Ga", "Ni", "Ni", "Sc", "Sc", "Ga", "Ga", "Ga", "Ga", "Sc", "Sc", "Ni", "Ni"], "cartesian_positions_angstrom": [[-2.586, -5.136, -10.698], [-3.942, -1.63, -10.65], [-1.318, -2.669, -10.014], [-5.263, -6.296, -9.937], [-3.824, -3.716, -8.668], [-2.837, -6.976, -8.656], [-2.645, -1.313, -8.612], [-6.341, -4.62, -8.575], [-3.766, -5.367, -6.952], [-3.763, -1.721, -6.924], [-5.054, -4.536, -6.922], [-2.509, -4.523, -6.901], [-5.029, -0.92, -6.844], [-1.27, -1.66, -6.846], [-6.307, -5.32, -6.824], [-2.516, -0.924, -6.785], [-1.257, -2.699, -5.708], [-5.034, -3.555, -5.7], [-3.765, -2.698, -5.699], [-2.511, -3.552, -5.689], [-3.773, -6.237, -5.672], [-6.302, -6.261, -5.656], [-5.039, -7.084, -5.649], [-2.52, -7.119, -5.632], [-5.032, -4.447, -4.413], [-1.264, -1.784, -4.405], [-2.513, -4.448, -4.408], [-3.783, -1.781, -4.414], [-3.773, -5.335, -4.412], [-6.291, -5.335, -4.399], [-2.521, -0.893, -4.398], [-5.044, -0.893, -4.394], [-5.036, -3.561, -3.147], [-6.294, -6.231, -3.147], [-2.518, -3.561, -3.147], [-3.777, -6.231, -3.147], [-2.518, 0.0, -3.147], [-3.777, -2.67, -3.147], [0.0, 0.0, -3.147], [-1.259, -2.67, -3.147], [-3.777, -1.78, -1.888], [-5.036, -4.451, -1.888], [-1.259, -1.78, -1.888], [-2.518, -4.451, -1.888], [-3.777, -5.341, -1.888], [-2.518, -0.89, -1.888], [-6.294, -5.341, -1.888], [-5.036, -0.89, -1.888], [-2.518, 0.0, -0.629], [-3.777, -2.67, -0.629], [0.0, 0.0, -0.629], [-1.259, -2.67, -0.629], [-2.518, -3.561, -0.629], [-3.777, -6.231, -0.629], [-5.036, -3.561, -0.629], [-6.294, -6.231, -0.629], [-3.777, -5.341, 0.629], [-2.518, -0.89, 0.629], [-6.294, -5.341, 0.629], [-5.036, -0.89, 0.629], [-1.259, -1.78, 0.629], [-2.518, -4.451, 0.629], [-3.777, -1.78, 0.629], [-5.036, -4.451, 0.629], [-2.518, -3.561, 1.888], [-3.777, -6.231, 1.888], [-5.036, -3.561, 1.888], [-6.294, -6.231, 1.888], [0.0, 0.0, 1.888], [-1.259, -2.67, 1.888], [-2.518, 0.0, 1.888], [-3.777, -2.67, 1.888], [-1.259, -1.78, 3.147], [-2.518, -4.451, 3.147], [-3.777, -1.78, 3.147], [-5.036, -4.451, 3.147], [-6.294, -5.341, 3.147], [-5.036, -0.89, 3.147], [-3.777, -5.341, 3.147], [-2.518, -0.89, 3.147], [-5.032, -7.116, 4.392], [-7.552, -7.118, 4.397], [-3.77, -2.674, 4.402], [-6.293, -6.226, 4.413], [-1.256, -2.68, 4.407], [-3.773, -6.228, 4.412], [-5.029, -3.563, 4.414], [-2.516, -3.562, 4.412], [-2.496, -0.887, 5.632], [-5.02, -0.928, 5.647], [-3.752, -1.742, 5.654], [-1.247, -1.777, 5.666], [-6.303, -5.311, 5.7], [-2.524, -4.454, 5.691], [-5.033, -4.449, 5.706], [-3.777, -5.307, 5.707], [-2.516, -7.084, 6.783], [-3.764, -2.679, 6.824], [-5.035, -7.088, 6.841], [-3.759, -6.344, 6.844], [-2.526, -3.475, 6.898], [-6.302, -6.29, 6.924], [-5.015, -3.464, 6.923], [-1.267, -2.637, 6.952], [-3.735, -3.376, 8.574], [-2.396, -6.69, 8.613], [-2.205, -1.02, 8.658], [-6.249, -4.291, 8.668], [-4.816, -1.71, 9.938], [-3.718, -5.331, 10.009], [-6.132, -6.37, 10.648], [-2.445, -2.865, 10.693], [-3.644, -1.261, 12.01], [-2.414, -4.842, 12.04], [-4.962, -3.795, 12.008], [-1.134, -0.253, 12.004], [-2.391, -2.809, 13.352], [-6.15, -6.367, 13.337], [-4.95, -1.804, 14.017], [-3.714, -5.371, 14.021], [-2.409, -0.805, 15.342], [-6.192, -4.368, 15.344], [-3.681, -3.348, 15.354], [-7.453, -6.907, 15.347], [-4.962, -1.807, 16.682], [-3.705, -5.374, 16.68], [-2.385, -2.803, 17.352], [-6.163, -6.369, 17.35], [-3.671, -1.268, 18.684], [-2.407, -4.827, 18.676], [-4.932, -3.811, 18.683], [-1.161, -0.254, 18.687], [-2.379, -2.807, 20.01], [-6.177, -6.372, 20.012], [-4.978, -1.811, 20.692], [-3.701, -5.367, 20.676], [-2.438, -0.803, 22.025], [-6.16, -4.387, 22.024], [-3.675, -3.331, 21.992], [-7.479, -6.914, 22.019]]}, "structure_relaxed_in_r2scan": {"lattice_angstrom": [[-5.035, 0.0, 0.0], [-2.518, -7.121, 0.0], [-1.01, -0.306, 34.087]], "species": ["Ga", "Ga", "Ga", "Ga", "Sc", "Sc", "Ni", "Ni", "C", "C", "C", "C", "C", "C", "C", "C", "C", "C", "C", "C", "C", "C", "C", "C", "C", "C", "C", "C", "C", "C", "C", "C", "C", "C", "C", "C", "C", "C", "C", "C", "C", "C", "C", "C", "C", "C", "C", "C", "C", "C", "C", "C", "C", "C", "C", "C", "C", "C", "C", "C", "C", "C", "C", "C", "C", "C", "C", "C", "C", "C", "C", "C", "C", "C", "C", "C", "C", "C", "C", "C", "C", "C", "C", "C", "C", "C", "C", "C", "C", "C", "C", "C", "C", "C", "C", "C", "C", "C", "C", "C", "C", "C", "C", "C", "Ni", "Ni", "Sc", "Sc", "Ga", "Ga", "Ga", "Ga", "Ni", "Ni", "Sc", "Sc", "Ga", "Ga", "Ga", "Ga", "Sc", "Sc", "Ni", "Ni", "Ga", "Ga", "Ga", "Ga", "Ni", "Ni", "Sc", "Sc", "Ga", "Ga", "Ga", "Ga", "Sc", "Sc", "Ni", "Ni"], "cartesian_positions_angstrom": [[-2.614, -5.076, -10.714], [-3.971, -1.577, -10.672], [-1.371, -2.611, -10.038], [-5.29, -6.213, -9.938], [-3.866, -3.668, -8.627], [-2.87, -6.918, -8.606], [-2.696, -1.247, -8.645], [-6.381, -4.536, -8.583], [-3.769, -5.355, -6.939], [-3.764, -1.717, -6.898], [-5.065, -4.531, -6.901], [-2.514, -4.513, -6.877], [-5.033, -0.927, -6.816], [-1.261, -1.657, -6.785], [-6.313, -5.309, -6.817], [-2.511, -0.921, -6.784], [-1.254, -2.711, -5.708], [-5.031, -3.562, -5.7], [-3.769, -2.694, -5.698], [-2.515, -3.548, -5.687], [-3.777, -6.22, -5.659], [-6.302, -6.253, -5.66], [-5.036, -7.074, -5.659], [-2.523, -7.104, -5.636], [-5.036, -4.444, -4.414], [-1.261, -1.779, -4.408], [-2.518, -4.446, -4.41], [-3.779, -1.779, -4.413], [-3.779, -5.328, -4.404], [-6.295, -5.326, -4.397], [-2.517, -0.89, -4.406], [-5.042, -0.891, -4.399], [-5.036, -3.561, -3.147], [-6.294, -6.231, -3.147], [-2.518, -3.561, -3.147], [-3.777, -6.231, -3.147], [-2.518, 0.0, -3.147], [-3.777, -2.67, -3.147], [0.0, 0.0, -3.147], [-1.259, -2.67, -3.147], [-3.777, -1.78, -1.888], [-5.036, -4.451, -1.888], [-1.259, -1.78, -1.888], [-2.518, -4.451, -1.888], [-3.777, -5.341, -1.888], [-2.518, -0.89, -1.888], [-6.294, -5.341, -1.888], [-5.036, -0.89, -1.888], [-2.518, 0.0, -0.629], [-3.777, -2.67, -0.629], [0.0, 0.0, -0.629], [-1.259, -2.67, -0.629], [-2.518, -3.561, -0.629], [-3.777, -6.231, -0.629], [-5.036, -3.561, -0.629], [-6.294, -6.231, -0.629], [-3.777, -5.341, 0.629], [-2.518, -0.89, 0.629], [-6.294, -5.341, 0.629], [-5.036, -0.89, 0.629], [-1.259, -1.78, 0.629], [-2.518, -4.451, 0.629], [-3.777, -1.78, 0.629], [-5.036, -4.451, 0.629], [-2.518, -3.561, 1.888], [-3.777, -6.231, 1.888], [-5.036, -3.561, 1.888], [-6.294, -6.231, 1.888], [0.0, 0.0, 1.888], [-1.259, -2.67, 1.888], [-2.518, 0.0, 1.888], [-3.777, -2.67, 1.888], [-1.259, -1.78, 3.147], [-2.518, -4.451, 3.147], [-3.777, -1.78, 3.147], [-5.036, -4.451, 3.147], [-6.294, -5.341, 3.147], [-5.036, -0.89, 3.147], [-3.777, -5.341, 3.147], [-2.518, -0.89, 3.147], [-5.031, -7.119, 4.397], [-7.552, -7.121, 4.406], [-3.773, -2.677, 4.403], [-6.292, -6.228, 4.416], [-1.258, -2.678, 4.406], [-3.774, -6.233, 4.408], [-5.032, -3.56, 4.409], [-2.517, -3.562, 4.408], [-2.508, -0.901, 5.636], [-5.033, -0.936, 5.66], [-3.764, -1.752, 5.666], [-1.257, -1.788, 5.663], [-6.301, -5.307, 5.7], [-2.522, -4.456, 5.688], [-5.035, -4.442, 5.697], [-3.779, -5.3, 5.708], [-2.524, -7.089, 6.784], [-3.757, -2.7, 6.818], [-5.036, -7.082, 6.817], [-3.772, -6.351, 6.789], [-2.521, -3.496, 6.88], [-6.306, -6.292, 6.896], [-5.006, -3.476, 6.902], [-1.267, -2.653, 6.942], [-3.691, -3.464, 8.586], [-2.345, -6.751, 8.643], [-2.167, -1.08, 8.609], [-6.206, -4.331, 8.63], [-4.782, -1.784, 9.936], [-3.668, -5.388, 10.039], [-6.103, -6.42, 10.671], [-2.424, -2.921, 10.714], [-3.65, -1.33, 12.052], [-2.408, -4.906, 12.074], [-4.952, -3.857, 12.026], [-1.13, -0.342, 12.014], [-2.365, -2.862, 13.387], [-6.127, -6.417, 13.365], [-4.936, -1.872, 14.048], [-3.69, -5.441, 14.043], [-2.376, -0.846, 15.365], [-6.153, -4.413, 15.372], [-3.637, -3.402, 15.378], [-7.41, -6.962, 15.371], [-4.941, -1.872, 16.708], [-3.685, -5.439, 16.706], [-2.364, -2.859, 17.38], [-6.143, -6.426, 17.378], [-3.674, -1.337, 18.714], [-2.412, -4.897, 18.708], [-4.931, -3.886, 18.713], [-1.155, -0.332, 18.721], [-2.359, -2.858, 20.042], [-6.148, -6.428, 20.038], [-4.956, -1.883, 20.721], [-3.683, -5.438, 20.699], [-2.399, -0.838, 22.072], [-6.132, -4.443, 22.058], [-3.64, -3.395, 22.013], [-7.433, -6.971, 22.033]]}}, {"contact_face": "(001)", "contact_strains_percent": [-0.8, -5.2], "area_angstrom2": 53.8, "formula": "C144Ga30Ni18Sc18", "electron_barrier_eV": 4.04, "hole_barrier_eV": 1.26, "interface_energy_J_per_m2": 4.0, "k_mesh": [6, 4, 1], "largest_force_eV_per_angstrom": 0.295, "relaxation_settled": true, "thickest_mixed_layer_angstrom": 0.0, "contact_atoms": 66, "contact_atoms_over_3.6_angstrom_from_the_semiconductors": 48, "structure_from_the_learned_potential": {"lattice_angstrom": [[5.035, 0.0, 0.0], [0.0, 10.682, 0.0], [0.591, 3.26, 33.811]], "species": ["Ga", "Ga", "Ga", "Ga", "Ga", "Ga", "Sc", "Sc", "Sc", "Ni", "Ni", "Ni", "C", "C", "C", "C", "C", "C", "C", "C", "C", "C", "C", "C", "C", "C", "C", "C", "C", "C", "C", "C", "C", "C", "C", "C", "C", "C", "C", "C", "C", "C", "C", "C", "C", "C", "C", "C", "C", "C", "C", "C", "C", "C", "C", "C", "C", "C", "C", "C", "C", "C", "C", "C", "C", "C", "C", "C", "C", "C", "C", "C", "C", "C", "C", "C", "C", "C", "C", "C", "C", "C", "C", "C", "C", "C", "C", "C", "C", "C", "C", "C", "C", "C", "C", "C", "C", "C", "C", "C", "C", "C", "C", "C", "C", "C", "C", "C", "C", "C", "C", "C", "C", "C", "C", "C", "C", "C", "C", "C", "C", "C", "C", "C", "C", "C", "C", "C", "C", "C", "C", "C", "C", "C", "C", "C", "C", "C", "C", "C", "C", "C", "C", "C", "C", "C", "C", "C", "C", "C", "C", "C", "C", "C", "C", "C", "Ni", "Ni", "Ni", "Sc", "Sc", "Sc", "Ga", "Ga", "Ga", "Ga", "Ga", "Ga", "Sc", "Sc", "Sc", "Ni", "Ni", "Ni", "Ga", "Ga", "Ga", "Ga", "Ga", "Ga", "Sc", "Sc", "Sc", "Ni", "Ni", "Ni", "Ga", "Ga", "Ga", "Ga", "Ga", "Ga", "Sc", "Sc", "Sc", "Ni", "Ni", "Ni", "Ga", "Ga", "Ga", "Ga", "Ga", "Ga", "Sc", "Sc", "Sc", "Ni", "Ni", "Ni"], "cartesian_positions_angstrom": [[2.19, 2.0, -10.675], [0.405, 5.558, -10.664], [3.72, 9.108, -10.642], [1.385, 8.08, -9.97], [3.204, 4.567, -9.922], [4.77, 0.915, -9.898], [3.936, 7.037, -8.666], [2.218, 0.184, -8.641], [1.039, 3.462, -8.642], [1.507, 6.1, -8.611], [4.989, 9.422, -8.609], [3.592, 2.564, -8.582], [1.252, 1.765, -6.944], [3.793, 8.967, -6.928], [2.546, 6.171, -6.892], [0.036, 6.144, -6.897], [4.995, 2.583, -6.902], [2.503, 2.609, -6.896], [1.29, 5.342, -6.877], [1.255, 9.027, -6.855], [2.53, 9.771, -6.845], [3.81, 5.402, -6.837], [3.741, 1.807, -6.837], [0.005, 9.764, -6.777], [1.266, 7.99, -5.71], [3.785, 4.422, -5.697], [3.799, 7.988, -5.694], [2.528, 7.148, -5.69], [0.018, 7.131, -5.692], [2.52, 3.564, -5.677], [1.262, 4.415, -5.687], [1.257, 0.893, -5.667], [-0.004, 3.553, -5.674], [3.762, 0.866, -5.662], [5.035, 0.047, -5.648], [2.51, 0.005, -5.632], [2.522, 6.233, -4.418], [1.259, 8.895, -4.407], [3.781, 5.345, -4.413], [2.517, 2.672, -4.4], [0.01, 6.233, -4.415], [3.783, 8.894, -4.413], [1.254, 1.783, -4.407], [1.264, 5.335, -4.413], [5.036, 9.796, -4.399], [-0.002, 2.675, -4.406], [3.779, 1.782, -4.393], [2.518, 9.786, -4.395], [0.0, 7.121, -3.147], [3.777, 4.451, -3.147], [0.0, 0.0, -3.147], [3.777, 8.011, -3.147], [0.0, 3.561, -3.147], [3.777, 0.89, -3.147], [2.518, 7.121, -3.147], [1.259, 4.451, -3.147], [2.518, 0.0, -3.147], [1.259, 8.011, -3.147], [2.518, 3.561, -3.147], [1.259, 0.89, -3.147], [1.259, 8.902, -1.888], [0.0, 6.231, -1.888], [1.259, 1.78, -1.888], [0.0, 9.792, -1.888], [1.259, 5.341, -1.888], [0.0, 2.67, -1.888], [3.777, 8.902, -1.888], [2.518, 6.231, -1.888], [3.777, 1.78, -1.888], [2.518, 9.792, -1.888], [3.777, 5.341, -1.888], [2.518, 2.67, -1.888], [2.518, 0.0, -0.629], [1.259, 8.011, -0.629], [2.518, 3.561, -0.629], [1.259, 0.89, -0.629], [2.518, 7.121, -0.629], [1.259, 4.451, -0.629], [0.0, 0.0, -0.629], [3.777, 8.011, -0.629], [0.0, 3.561, -0.629], [3.777, 0.89, -0.629], [0.0, 7.121, -0.629], [3.777, 4.451, -0.629], [3.777, 1.78, 0.629], [2.518, 9.792, 0.629], [3.777, 5.341, 0.629], [2.518, 2.67, 0.629], [3.777, 8.902, 0.629], [2.518, 6.231, 0.629], [1.259, 1.78, 0.629], [0.0, 9.792, 0.629], [1.259, 5.341, 0.629], [0.0, 2.67, 0.629], [1.259, 8.902, 0.629], [0.0, 6.231, 0.629], [0.0, 3.561, 1.888], [3.777, 0.89, 1.888], [0.0, 7.121, 1.888], [3.777, 4.451, 1.888], [0.0, 0.0, 1.888], [3.777, 8.011, 1.888], [2.518, 3.561, 1.888], [1.259, 0.89, 1.888], [2.518, 7.121, 1.888], [1.259, 4.451, 1.888], [2.518, 0.0, 1.888], [1.259, 8.011, 1.888], [1.259, 5.341, 3.147], [0.0, 2.67, 3.147], [1.259, 8.902, 3.147], [0.0, 6.231, 3.147], [1.259, 1.78, 3.147], [0.0, 9.792, 3.147], [3.777, 5.341, 3.147], [2.518, 2.67, 3.147], [3.777, 8.902, 3.147], [2.518, 6.231, 3.147], [3.777, 1.78, 3.147], [2.518, 9.792, 3.147], [3.777, 4.447, 4.389], [2.514, 7.12, 4.398], [5.038, 7.126, 4.389], [-0.003, 3.559, 4.397], [1.257, 4.445, 4.404], [2.515, 3.561, 4.4], [1.257, 0.89, 4.411], [1.257, 8.011, 4.41], [3.767, 0.881, 4.407], [3.773, 8.005, 4.41], [2.507, -0.007, 4.414], [5.031, -0.002, 4.41], [0.001, 6.23, 5.621], [2.517, 6.186, 5.642], [3.787, 5.368, 5.654], [1.254, 5.347, 5.656], [-0.002, 2.67, 5.67], [1.254, 1.824, 5.676], [2.524, 2.68, 5.666], [2.504, 9.768, 5.675], [5.022, 9.766, 5.683], [3.768, 1.808, 5.692], [3.758, 8.909, 5.69], [1.252, 8.921, 5.706], [2.499, 7.147, 6.773], [3.746, 0.821, 6.823], [3.809, 4.426, 6.827], [5.017, 7.143, 6.832], [1.257, 7.888, 6.851], [1.239, 0.894, 6.868], [2.486, 0.081, 6.876], [0.013, 3.631, 6.887], [5.014, 0.068, 6.882], [2.553, 3.654, 6.89], [3.747, 7.934, 6.92], [1.263, 4.472, 6.931], [3.954, 3.68, 8.573], [2.545, 7.498, 8.606], [0.996, 0.146, 8.61], [0.283, 6.062, 8.636], [1.475, 2.78, 8.634], [3.609, 9.872, 8.657], [2.769, 5.319, 9.894], [4.343, 1.674, 9.911], [1.123, 8.837, 9.962], [3.821, 7.808, 10.635], [2.108, 0.678, 10.653], [0.319, 4.237, 10.664], [1.376, 6.789, 11.955], [2.993, 3.234, 11.928], [4.742, 10.348, 11.955], [2.356, 9.327, 12.003], [3.996, 5.767, 11.956], [0.624, 2.199, 11.932], [3.776, 7.811, 13.266], [0.383, 4.249, 13.274], [2.079, 0.709, 13.266], [1.034, 8.796, 13.957], [2.706, 5.235, 13.943], [4.376, 1.691, 13.934], [3.43, 9.829, 15.244], [0.072, 6.268, 15.255], [1.743, 2.71, 15.253], [2.47, 7.288, 15.255], [4.138, 3.73, 15.261], [0.783, 0.173, 15.247], [1.03, 8.804, 16.567], [2.704, 5.24, 16.561], [4.38, 1.675, 16.561], [3.758, 7.82, 17.242], [0.397, 4.255, 17.241], [2.071, 0.692, 17.237], [1.359, 6.782, 18.545], [3.029, 3.224, 18.543], [4.708, 10.344, 18.555], [2.321, 9.324, 18.556], [4.0, 5.767, 18.541], [0.633, 2.21, 18.548], [3.758, 7.801, 19.868], [0.391, 4.259, 19.86], [2.062, 0.699, 19.845], [1.018, 8.784, 20.535], [2.714, 5.244, 20.528], [4.356, 1.683, 20.535], [3.397, 9.828, 21.839], [0.111, 6.256, 21.877], [1.724, 2.705, 21.849], [2.48, 7.298, 21.869], [4.142, 3.729, 21.847], [0.747, 0.17, 21.797]]}, "structure_relaxed_in_r2scan": {"lattice_angstrom": [[5.035, 0.0, 0.0], [0.0, 10.682, 0.0], [0.613, 3.138, 33.883]], "species": ["Ga", "Ga", "Ga", "Ga", "Ga", "Ga", "Sc", "Sc", "Sc", "Ni", "Ni", "Ni", "C", "C", "C", "C", "C", "C", "C", "C", "C", "C", "C", "C", "C", "C", "C", "C", "C", "C", "C", "C", "C", "C", "C", "C", "C", "C", "C", "C", "C", "C", "C", "C", "C", "C", "C", "C", "C", "C", "C", "C", "C", "C", "C", "C", "C", "C", "C", "C", "C", "C", "C", "C", "C", "C", "C", "C", "C", "C", "C", "C", "C", "C", "C", "C", "C", "C", "C", "C", "C", "C", "C", "C", "C", "C", "C", "C", "C", "C", "C", "C", "C", "C", "C", "C", "C", "C", "C", "C", "C", "C", "C", "C", "C", "C", "C", "C", "C", "C", "C", "C", "C", "C", "C", "C", "C", "C", "C", "C", "C", "C", "C", "C", "C", "C", "C", "C", "C", "C", "C", "C", "C", "C", "C", "C", "C", "C", "C", "C", "C", "C", "C", "C", "C", "C", "C", "C", "C", "C", "C", "C", "C", "C", "C", "C", "Ni", "Ni", "Ni", "Sc", "Sc", "Sc", "Ga", "Ga", "Ga", "Ga", "Ga", "Ga", "Sc", "Sc", "Sc", "Ni", "Ni", "Ni", "Ga", "Ga", "Ga", "Ga", "Ga", "Ga", "Sc", "Sc", "Sc", "Ni", "Ni", "Ni", "Ga", "Ga", "Ga", "Ga", "Ga", "Ga", "Sc", "Sc", "Sc", "Ni", "Ni", "Ni", "Ga", "Ga", "Ga", "Ga", "Ga", "Ga", "Sc", "Sc", "Sc", "Ni", "Ni", "Ni"], "cartesian_positions_angstrom": [[2.176, 2.063, -10.701], [0.396, 5.613, -10.673], [3.69, 9.183, -10.669], [1.368, 8.124, -9.984], [3.161, 4.631, -9.96], [4.753, 0.999, -9.913], [3.9, 7.147, -8.641], [2.201, 0.247, -8.585], [1.027, 3.47, -8.615], [1.508, 6.133, -8.631], [4.964, 9.508, -8.65], [3.58, 2.654, -8.587], [1.245, 1.779, -6.925], [3.797, 8.968, -6.914], [2.538, 6.168, -6.884], [0.028, 6.139, -6.894], [4.984, 2.593, -6.879], [2.498, 2.622, -6.872], [1.282, 5.335, -6.866], [1.261, 9.027, -6.814], [2.527, 9.763, -6.822], [3.801, 5.418, -6.778], [3.734, 1.817, -6.827], [0.015, 9.768, -6.78], [1.259, 7.98, -5.718], [3.778, 4.407, -5.686], [3.792, 7.988, -5.698], [2.523, 7.138, -5.692], [0.01, 7.124, -5.684], [2.511, 3.564, -5.67], [1.254, 4.408, -5.677], [1.246, 0.892, -5.657], [-0.009, 3.542, -5.669], [3.757, 0.866, -5.662], [5.025, 0.044, -5.655], [2.508, 0.011, -5.636], [2.511, 6.229, -4.415], [1.258, 8.905, -4.41], [3.768, 5.344, -4.405], [2.514, 2.67, -4.4], [-0.003, 6.218, -4.41], [3.776, 8.898, -4.418], [1.255, 1.785, -4.404], [1.254, 5.332, -4.414], [5.032, 9.789, -4.4], [-0.008, 2.663, -4.396], [3.767, 1.785, -4.4], [2.514, 9.79, -4.395], [0.0, 7.121, -3.147], [3.777, 4.451, -3.147], [0.0, 0.0, -3.147], [3.777, 8.011, -3.147], [0.0, 3.561, -3.147], [3.777, 0.89, -3.147], [2.518, 7.121, -3.147], [1.259, 4.451, -3.147], [2.518, 0.0, -3.147], [1.259, 8.011, -3.147], [2.518, 3.561, -3.147], [1.259, 0.89, -3.147], [1.259, 8.902, -1.888], [0.0, 6.231, -1.888], [1.259, 1.78, -1.888], [0.0, 9.792, -1.888], [1.259, 5.341, -1.888], [0.0, 2.67, -1.888], [3.777, 8.902, -1.888], [2.518, 6.231, -1.888], [3.777, 1.78, -1.888], [2.518, 9.792, -1.888], [3.777, 5.341, -1.888], [2.518, 2.67, -1.888], [2.518, 0.0, -0.629], [1.259, 8.011, -0.629], [2.518, 3.561, -0.629], [1.259, 0.89, -0.629], [2.518, 7.121, -0.629], [1.259, 4.451, -0.629], [0.0, 0.0, -0.629], [3.777, 8.011, -0.629], [0.0, 3.561, -0.629], [3.777, 0.89, -0.629], [0.0, 7.121, -0.629], [3.777, 4.451, -0.629], [3.777, 1.78, 0.629], [2.518, 9.792, 0.629], [3.777, 5.341, 0.629], [2.518, 2.67, 0.629], [3.777, 8.902, 0.629], [2.518, 6.231, 0.629], [1.259, 1.78, 0.629], [0.0, 9.792, 0.629], [1.259, 5.341, 0.629], [0.0, 2.67, 0.629], [1.259, 8.902, 0.629], [0.0, 6.231, 0.629], [0.0, 3.561, 1.888], [3.777, 0.89, 1.888], [0.0, 7.121, 1.888], [3.777, 4.451, 1.888], [0.0, 0.0, 1.888], [3.777, 8.011, 1.888], [2.518, 3.561, 1.888], [1.259, 0.89, 1.888], [2.518, 7.121, 1.888], [1.259, 4.451, 1.888], [2.518, 0.0, 1.888], [1.259, 8.011, 1.888], [1.259, 5.341, 3.147], [0.0, 2.67, 3.147], [1.259, 8.902, 3.147], [0.0, 6.231, 3.147], [1.259, 1.78, 3.147], [0.0, 9.792, 3.147], [3.777, 5.341, 3.147], [2.518, 2.67, 3.147], [3.777, 8.902, 3.147], [2.518, 6.231, 3.147], [3.777, 1.78, 3.147], [2.518, 9.792, 3.147], [3.783, 4.44, 4.396], [2.517, 7.119, 4.403], [5.038, 7.122, 4.396], [0.005, 3.562, 4.401], [1.266, 4.444, 4.399], [2.524, 3.561, 4.403], [1.255, 0.896, 4.412], [1.26, 8.008, 4.41], [3.767, 0.886, 4.406], [3.773, 8.009, 4.412], [2.508, 0.004, 4.415], [5.029, 0.005, 4.413], [0.016, 6.216, 5.634], [2.532, 6.177, 5.653], [3.803, 5.36, 5.658], [1.275, 5.329, 5.658], [-0.001, 2.666, 5.669], [1.254, 1.82, 5.675], [2.523, 2.678, 5.674], [2.505, 9.78, 5.688], [5.021, 9.775, 5.688], [3.773, 1.818, 5.689], [3.759, 8.916, 5.695], [1.249, 8.932, 5.72], [2.506, 7.136, 6.777], [3.752, 0.806, 6.776], [3.82, 4.412, 6.825], [5.028, 7.144, 6.819], [1.261, 7.88, 6.816], [1.238, 0.892, 6.865], [2.492, 0.086, 6.895], [0.022, 3.609, 6.871], [5.016, 0.06, 6.882], [2.571, 3.633, 6.878], [3.757, 7.938, 6.912], [1.276, 4.45, 6.929], [3.971, 3.585, 8.587], [2.578, 7.413, 8.645], [0.998, 0.107, 8.634], [0.306, 5.992, 8.589], [1.488, 2.767, 8.617], [3.647, 9.765, 8.641], [2.792, 5.24, 9.908], [4.384, 1.609, 9.956], [1.14, 8.797, 9.981], [3.856, 7.737, 10.666], [2.117, 0.629, 10.67], [0.337, 4.178, 10.698], [1.384, 6.715, 11.954], [2.996, 3.182, 11.943], [4.745, 10.289, 12.0], [2.362, 9.256, 12.033], [3.999, 5.699, 11.999], [0.641, 2.134, 11.976], [3.787, 7.749, 13.295], [0.395, 4.19, 13.304], [2.099, 0.648, 13.292], [1.05, 8.735, 13.991], [2.712, 5.185, 13.981], [4.39, 1.649, 13.97], [3.455, 9.784, 15.277], [0.095, 6.211, 15.283], [1.762, 2.666, 15.28], [2.485, 7.243, 15.286], [4.15, 3.681, 15.296], [0.799, 0.128, 15.271], [1.046, 8.755, 16.604], [2.718, 5.189, 16.596], [4.395, 1.624, 16.6], [3.764, 7.759, 17.276], [0.406, 4.195, 17.28], [2.079, 0.628, 17.272], [1.362, 6.717, 18.597], [3.029, 3.172, 18.594], [4.705, 10.281, 18.599], [2.325, 9.256, 18.606], [4.009, 5.702, 18.58], [0.639, 2.14, 18.591], [3.77, 7.734, 19.907], [0.412, 4.198, 19.896], [2.074, 0.648, 19.885], [1.026, 8.734, 20.585], [2.73, 5.191, 20.574], [4.374, 1.633, 20.582], [3.416, 9.774, 21.874], [0.129, 6.2, 21.933], [1.741, 2.665, 21.923], [2.484, 7.247, 21.902], [4.162, 3.681, 21.88], [0.763, 0.125, 21.844]]}}], "notes_on_the_results": {"notes": ["the search could add or remove atoms at the chemical potentials given, as if from a reservoir, and the interface energy includes what that gained; had the two crystals been their only source, with pure elements left over, the same cells would give 4.33 J/m², or less if those elements reacted in turn"]}, "run_times": ["structure search with the learned potential PET-MAD, 2 runs (140 to 210 atoms): 899 to 945 s each on 16 vCPUs (AMD EPYC, Intel Xeon).", "r²SCAN relaxation in our DFT code, 2 runs (140 to 210 atoms): 379 to 1,178 s each on 16 vCPUs (Intel Xeon).", "r²SCAN single point in our DFT code (140 atoms): 543 s on 16 vCPUs (Intel Xeon).", "r²SCAN single point in our DFT code (210 atoms): 374 s on 16 vCPUs (Intel Xeon)."]}